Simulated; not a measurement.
{"formula": "NiPdSi2", "space_group": "P2_1/m", "property": "Bader charges", "method": {"name": "r²SCAN, with Bader's analysis of the density", "program": "our DFT code", "known_error": "In our tests on over 100 crystals, our DFT code's and VASP's mean charges of an element differed by 0.01 e in the median, and by about 0.3 e at most, in perchlorates, where our DFT code's match a calculation with all the electrons."}, "notes": ["Sites are numbered by element in the order of the structure's list, and are given only where an element's atoms differ by 0.05 e or more.", "A Bader charge is not an oxidation state: in a salt it's usually smaller, and in an alloy it also counts how the atoms share the space.", "Our own script averages the atoms' charges, and gives any maximum of the density on a bond between two like atoms of a non-metal or metalloid to those atoms.", "Electrons between the atoms, as in an electride, count as an atom's unless the density has a maximum there."], "caution": "The crystal's structure or ground state is in some doubt; see the notes after the results.", "structure": {"cell": {"a": 5.359, "b": 3.41, "c": 5.86, "beta": 90.45}, "sites": [["Ni", "2e", 0.0071, 0.25, 0.3098], ["Pd", "2e", 0.5031, 0.25, 0.1958], ["Si", "2e", 0.1587, 0.25, 0.9208], ["Si", "2e", 0.704, 0.25, 0.578]], "relaxed_in": "r²SCAN", "starting_structure": "an ordered model of a disordered alloy, made by putting other elements into a structure from the Materials Project or the Crystallography Open Database and relaxing it with the learned potential PET-OMat"}, "values": {"mean_charges_e": {"Ni": -0.39, "Pd": -0.71, "Si": 0.55}, "charges_of_unlike_sites_e": {"Si1": 0.46, "Si2": 0.64}, "mean_basin_volumes_Å3": {"Ni": 12.2, "Pd": 16.7, "Si": 12.3}}, "ground_state": {"method": "r²SCAN", "program": "our DFT code", "energy_above_hull_meV_per_atom": 38, "magnetic_order": "none"}, "notes_on_the_results": {"notes": ["The remaining notes are on the crystal's structure and ground state.", "Another structure of this formula, one from the Materials Project in space group Pmc2_1, lies 9 meV per atom below the crystal."]}, "run_times": {"this_property": ["Our DFT code, r²SCAN single point with Bader charges (8 atoms, 800 k-points): 13 s on 16 vCPUs (AMD EPYC)."]}}